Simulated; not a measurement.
{"formula": "TmPdGe", "space_group": "Imm2", "property": "orbital make-up of the electronic states", "method": {"name": "r²SCAN, with Löwdin's projections of the states", "program": "our DFT code", "known_error": "In our tests on 61 crystals, our DFT code and VASP agreed within 0.05 eV on a centre and 1 point on a share nine times in ten, but another choice of orbitals often changes a share by 10 to 60% of itself, and typically moves a centre by 0.1 eV, or by 0.3 for an early metal's d and 0.7 for a metal's p."}, "notes": ["Our DFT code projects the states on free atoms' orbitals, made orthogonal by Löwdin's method, and our own script averages over energy, so counts and shares are approximate.", "A shell's centre is the mean energy of the middle 80% of its filled states, over all its element's atoms, and its marks are the means around their 10% and 90% points. Its count includes its share of the bonds, so a formally empty shell has one too.", "Energies are from the Fermi level, and states are counted down to −12 eV, or −17 for Tm 5d, Ge 4s and Ge 4p. A shell may have gaps between its marks, so its centre is a mean and needn't be a level. Weight in a distant band can pull a mark far out, and the centre too.", "Densities of states are of both spins, and are converged to about 5%, except beside narrow peaks and in dips. Those at the Fermi level are averaged over about 0.1 eV, so beside a steep edge they take in its tail.", "The rest of the states lies in shells that aren't named, such as most elements' outer s, or in no orbital, as between the atoms. Most metals' empty p shells aren't projected on, so their neighbours' counts and shares take in part of that weight.", "The d shell of Tm is wide enough to take in part of the neighbours' states, so its weight in the filled states and at the Fermi level can be too high.", "The remaining notes are on the crystal's structure and ground state.", "Tm is calculated as trivalent, with its 4f electrons held in the core, so their moment and levels are left out. Its PAW file is pslibrary's, regenerated with an added f projector that was set by agreement with VASP."], "values": {"filled_shells": {"Tm 5d": {"electrons_per_atom": 2.0, "centre_eV": -2.85, "lower_mark_eV": -7.7, "upper_mark_eV": -0.5}, "Pd 4d": {"electrons_per_atom": 9.2, "centre_eV": -3.66, "lower_mark_eV": -4.9, "upper_mark_eV": -2.1}, "Ge 4s": {"electrons_per_atom": 1.3, "centre_eV": -9.06, "lower_mark_eV": -10.4, "upper_mark_eV": -4.1}, "Ge 4p": {"electrons_per_atom": 3.1, "centre_eV": -3.05, "lower_mark_eV": -5.3, "upper_mark_eV": -0.7}}, "states_at_the_fermi_level_per_eV_per_atom": 0.34, "mean_states_per_eV_per_atom_in_ranges_from_the_fermi_level": {"−1.5 to 0 eV": 0.5, "−0.3 to 0 eV": 0.3, "0 to 0.3 eV": 0.31, "0 to 1.5 eV": 0.43}, "shares_at_the_fermi_level_percent": {"Tm 5d": 38, "Ge 4p": 35, "Pd 4d": 19, "Ge 4s": 1, "the rest": 6}, "states_at_the_fermi_level_per_eV_per_atom_of_its_element": {"Tm 5d": 0.39, "Pd 4d": 0.2, "Ge 4s": 0.015, "Ge 4p": 0.36}}, "structure": {"cell": {"a": 4.339, "b": 20.608, "c": 7.537}, "sites": [["Tm", "2a", 0, 0, 0], ["Tm", "2b", 0, 0.5, 0.0813], ["Tm", "4d", 0, 0.1669, 0.0736], ["Tm", "4d", 0, 0.3331, 0.9986], ["Pd", "4d", 0, 0.1047, 0.7059], ["Pd", "4d", 0, 0.2676, 0.3647], ["Pd", "4d", 0, 0.4273, 0.7105], ["Ge", "4d", 0, 0.0651, 0.38], ["Ge", "4d", 0, 0.2368, 0.6936], ["Ge", "4d", 0, 0.4073, 0.3781]], "relaxed_in": "r²SCAN", "starting_structure": "a calculated one from the Materials Project"}, "ground_state": {"method": "r²SCAN", "program": "our DFT code", "energy_above_hull_meV_per_atom": 0, "magnetic_order_without_4f_moments": "none"}, "notes_on_the_results": {"notes": ["Within 1.5 eV of the Fermi level the density of states, per eV and atom and averaged over about 0.1 eV, is highest (0.79) at the lower end of that range. Within 1.5 eV of the Fermi level it is lowest (0.21) at +0.40 eV."]}, "run_times": {"this_property": ["Our DFT code, r²SCAN single point with density of states (18 atoms, 9×9×9 k-mesh, 16×16×16 k-mesh for the density of states): 13 min on 16 vCPUs (AMD EPYC)."]}}